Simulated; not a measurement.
{"formula": "Fe8Al4C", "space_group": "Pmm2", "property": "magnetic ground state among collinear orders", "method": {"name": "r²SCAN", "program": "dft", "known_error": "On metals of V to Ni other than oxides and halides in our tests, it told rightly whether a magnet has a net moment or is an antiferromagnet in 82 of 96, made strong magnets' net moments 14% too large on average, and gave moments to 13 of 22 that have no magnetic order. Its competing phases and elements may have used any of our builds. Put on one zero, their energies agreed within 0.13 meV per atom in nine of ten, but about one magnetic run in fifty ended in another state."}, "notes": ["The moments are spins alone, and a site's is that within a sphere whose radius is about 0.4 of its atom's shortest bond.", "A label such as Fe1 counts that element's sites, in the structure's order.", "r²SCAN puts the magnetic metals Cr, Fe and Co too low in energy beside many of their compounds, so one that has been made can seem unstable, most of all where that element is among its competing phases.", "Plain r²SCAN's moments in the antiferromagnetic metals that we tested were about right where the measured ones are large, but 1 to 2 μB too high where those are about 2 μB or less. Plain r²SCAN also gives moments, small or large, to many metals that have no magnetic order."], "caution": "Some of these results are doubtful; see the notes after them.", "values": {"magnetic_order": "antiferromagnetic", "kind_of_order_is_decided_in_this_method": true, "net_moment_μB_per_formula_unit": 0.0, "site_moments_μB": {"Fe1": [1.98, -1.98], "Fe2": [2.68, -2.68], "Fe3": [2.64, -2.64], "Fe4": [2.32, -2.32], "Fe5": [2.56, -2.56], "Fe6": [2.26, -2.26], "Fe7": [2.69, -2.69], "Fe8": [2.78, -2.78], "Al1": [0.03, -0.03], "Al2": [0.09, -0.09], "Al3": [0.1, -0.1]}, "list_of_orders": [{"order": "the ground state's order (spins opposed in none of the Fe1–Fe3 pairs at 2.49 Å, none of the Fe4–Fe8 pairs at 2.54 Å, none of the Fe6–Fe8 pairs at 2.58 Å, none of the Fe5–Fe8 pairs at 2.66 Å and all of the Fe1–Fe6 pairs at 2.80 Å)", "energy_meV_per_magnetic_atom": -4.9}, {"order": "parallel spins", "energy_meV_per_magnetic_atom": 0}, {"order": "spins opposed in all of the Fe1–Fe3 pairs at 2.49 Å, none of the Fe4–Fe8 pairs at 2.54 Å, none of the Fe6–Fe8 pairs at 2.58 Å, none of the Fe5–Fe8 pairs at 2.66 Å and all of the Fe1–Fe6 pairs at 2.80 Å", "energy_meV_per_magnetic_atom": 24}]}, "structure": {"cell": {"a": 3.831, "b": 3.873, "c": 10.517}, "sites": [["Fe", "1a", 0, 0, 0], ["Fe", "1a", 0, 0, 0.3092], ["Fe", "1b", 0, 0.5, 0.1536], ["Fe", "1b", 0, 0.5, 0.8043], ["Fe", "1c", 0.5, 0, 0.4705], ["Fe", "1c", 0.5, 0, 0.8005], ["Fe", "1d", 0.5, 0.5, 0.3148], ["Fe", "1d", 0.5, 0.5, 0.6368], ["Al", "1a", 0, 0, 0.6308], ["Al", "1b", 0, 0.5, 0.4634], ["Al", "1c", 0.5, 0, 0.1585], ["Al", "1d", 0.5, 0.5, 0.9775], ["C", "1a", 0, 0, 0.8237]], "relaxed_in": "r²SCAN", "starting_structure": "a calculated one from the Alexandria database"}, "ground_state": {"method": "r²SCAN", "program": "dft", "energy_above_hull_meV_per_atom": 127}, "notes_on_the_results": {"notes": ["By their coarse meshes of k-points, the list's energies can be several meV off.", "Spins are parallel out to 2.72 Å, and opposed in all of the Fe1–Fe4 pairs at 2.83 Å and in all of the Fe1–Fe6 pairs at 2.84 Å.", "This is the lowest state found from 54 collinear starts. The list's distances and energies, per Fe, are from rougher runs with fewer k-points, on the structure relaxed from parallel spins. With the two compared states relaxed and with the full k-points, this state lies 13.7 meV per Fe below parallel spins. The list leaves out further states, from +39 up."]}}